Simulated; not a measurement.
{"property": "binding of a point defect to a dislocation", "host": "Si", "host_structure": "diamond-cubic", "dislocation": "perfect 60° dislocation", "burgers_vector": "1/2⟨110⟩, 3.85 Å long", "line": "⟨110⟩", "glide_plane": "{111}", "form": "glide set, with a 5/7 ring and its core atoms paired along the line (rings as seen along the line)", "defect": "interstitial Pt", "series": ["Interstitials at the perfect 60° dislocation (glide set) in Si, by defect", "Interstitial Pt at the dislocations of Si, by dislocation", "Interstitial Pt at the perfect 60° dislocation (glide set) in diamond-cubic elements, by host"], "definition": "The defect's energy in the perfect crystal less that at its best place found at the core, each over the same cell without it, so that a positive value means attraction. The defect is defined by the atoms added and removed, and may take any shape. The main value has the Fermi level at the middle of each method's own gap, and on each side the charge that HSE06 makes stable there, among those found. The cores' own bands keep their filling.", "cell": "A periodic cell of 576 atoms, 15.4 Å long along the line, has two straight dislocations of opposite sign. Each lies 18 Å from the nearest other, and the cell was strained to cancel its mean stress, except along the line. They were begun undissociated, and the cell is too small for widely split partials. One dislocation takes the defect.", "method": "Plane-wave PAW DFT in our DFT code, at 0 K, with no vibrations or spin–orbit coupling. Every run has a cutoff of 330 eV (the middle of its fade, and below the program's default for many elements) and Gaussian smearing of 0.01 eV. r²SCAN relaxed the structures, at its own lattice. The values in HSE06 and a dielectric-dependent r²SCAN hybrid (8.5% exact exchange, which is 1/ε∞ in r²SCAN) are single points on those. Each supercell's energy follows our DFT code's search for lower electronic states, magnetic ones included. The reference is a perfect supercell of 576 atoms with the same length along the line. Forces are under 0.02 eV/Å, at the k-point (¼, ¼, ¼). Charged cells have Kumagai and Oba's correction, with r²SCAN's static permittivity (a mean of 11.7), and the two cells are aligned by the potential at the atoms farthest from the cores. A charge counts only where our own test finds its carriers bound to the defect, and not spread through the cell or along a core. A carrier that only a hybrid's own relaxation would trap is missed.", "search": "At the core the learned potential PET-MAD made 96 relaxations, from unlike hollows and other places and from random leaps. At each charge of the main search another learned potential relaxed 76 starts. In 48 more in all, the interstitial had changed places with a near atom. DFT relaxed 8 structures: the lowest of those, and at other charges its own lowest. The perfect crystal was searched likewise, with 3 in DFT.", "known_errors": "This kind of calculation missed its small check against measurements. In Si, r²SCAN binds neutral O 44% and neutral B 90% more strongly than measured, and neutral Au 53% more weakly, though measurements average over sites. A weaker check of sites, mostly against images of nitride alloys, passed with 9 of 10: in eight cases in GaN, AlN and diamond (four from one experiment) r²SCAN puts the solute on the observed side of the core, as its size alone would, and in GaN it picks the dislocation that gathers more Al, but not the one that gathers more Mg. Binding energies in other hosts, and the charge levels, are unchecked. In 15 repeats, a cell with 1.8 times the atoms changed r²SCAN's binding by 0.025 eV (3%) on average, and by up to 0.08 eV (20%) for a charged dopant in GaAs. In 5, a longer line changed it by 0.016 eV (1%) on average. In 29 random cases, two searches from different seeds, one twice as wide and neither with exchanges of atoms, gave main values within 0.05 eV in 25. For a vacancy and an interstitial in SiC they differed by 0.6 and 0.7 eV (19 and 66%). In 6 cases the energy at some charge differed by over 0.1 eV, so the other charges and the levels are less sure. On 67 bindings in 14 semiconductors, r²SCAN in VASP differed by 0.024 eV (2%) on average, and at most by 0.18 eV (43%), for Cu in InP. That leaves out five in which VASP ended in another spin state, and those in which it gave no value. In 58 tests of r²SCAN, PBEsol and RPBE on small cells, these settings gave forces within 0.5% of those at 600 eV with the default cores.", "doubts": ["Some of these results are doubtful; see the notes after them."], "charge": {"at_the_core": 0, "in_the_perfect_crystal": 0}, "binding_energy_eV": {"r²SCAN": 1.46, "HSE06": 1.42, "dielectric-dependent r²SCAN hybrid": 1.44}, "agreement": "All find attraction. They span 0.04 eV, or 3% of their mean size.", "by_charge": {"+2": {"r²SCAN at the core": "leaves holes in a band", "r²SCAN in the perfect crystal": "not calculated"}, "0": {"r²SCAN at the core": "6 Si at 2.33–2.69 Å, 0.0 μB", "r²SCAN in the perfect crystal": "6 Si at 2.40 Å, 0.0 μB", "binding_eV": {"r²SCAN": 1.46, "HSE06": 1.42}}, "−2": {"r²SCAN at the core": "leaves electrons in a band", "r²SCAN in the perfect crystal": "not calculated"}}, "charge_levels": {"about": "Transitions between the charges that count, in eV above the perfect crystal's valence edge, so with no shallow, hydrogen-like ones. HSE06 has only the charges that r²SCAN makes stable in or near its gap, at the core or in the crystal. The core's are given only within the window in which the clean core stays neutral, as judged by the clean array's bands and by opening a bond to trap two carriers.", "r²SCAN": {"crystal's_gap": 0.77, "in_the_perfect_crystal": "none found", "window": [0.21, 0.34], "at_the_core": "none found", "binding_eV_with_the_Fermi_level_at_the_window's_ends": [1.46, 1.46]}, "HSE06": {"crystal's_gap": 1.15, "in_the_perfect_crystal": "none found", "window": [0.23, 0.73], "at_the_core": "none found", "binding_eV_with_the_Fermi_level_at_the_window's_ends": [1.42, 1.42]}}, "by_place": {"about": "r²SCAN's binding at each unlike place that it relaxed, with the charge 0 there and in the perfect crystal.", "columns": ["x from the core's middle (Å)", "y", "the clean site's volume (% over the crystal's)", "nearest atoms", "binding (eV)"], "rows": [[0.4, -1.6, 3.6, "6 Si at 2.33–2.69 Å", 1.46], [0.3, -3.1, 10.4, "5 Si at 2.35–2.85 Å", 1.45], [0.0, -2.0, 5.9, "5 Si at 2.33–2.90 Å", 1.38], [0.0, -1.9, 7.6, "5 Si at 2.35–2.78 Å", 1.22], [1.2, 0.0, -0.6, "6 Si at 2.28–2.63 Å", 1.04], [-0.3, 0.1, 1.0, "5 Si at 2.35–2.45 Å", 0.99]]}, "structures_in_r²SCAN": {"about": "Of the main states. Atoms are given in Å from the guest, with z along the line, and at the core y normal to {111}. The crystal's nearest neighbours are 2.36 Å apart. An interstitial's clean site is the six nearest atoms of the clean cell. A Löwdin charge depends on its basis, and suits only a comparison of the two places.", "clean_core": {"period_ang": 7.7, "in_7.70_ang_of_line": {"rings_of_3_4_5_or_7_atoms": {"5": 5, "7": 6}, "atoms_without_their_four_usual_neighbours": {}}, "shortest_and_longest_bonds_ang": {"Si–Si": [2.28, 2.54]}, "least_and_greatest_bond_angle_deg": [91, 138]}, "at_the_core": {"ang_from_the_core's_middle": 1.7, "side": "away from the extra half-plane (stretched)", "clean_site's_Voronoi_volume_percent_over_the_crystal's": 3.6, "electron's_potential_energy_at_the_clean_site_over_the_far_atoms'_eV": -0.09, "nearest_atoms": "6 Si at 2.33–2.69 Å", "host_atoms_that_moved_over_0.3_bonds": 0, "Lowdin_charge_e": 0.28, "moment_added_to_the_cell_muB": 0.0, "atoms": ["Pt 0.00 0.00 0.00", "Si 1.92 -1.24 0.45", "Si -1.31 -1.94 0.19", "Si -0.97 1.99 1.29", "Si -0.99 2.06 -1.27", "Si 2.37 1.06 0.60", "Si 1.34 1.88 -1.38", "Si 1.18 1.99 2.41", "Si -2.47 -1.38 -1.83", "Si -2.45 -1.36 2.14", "Si -2.95 0.97 1.89", "Si -2.90 0.95 -1.98", "Si 2.68 -2.21 -1.53", "Si 1.44 -1.37 -3.40", "Si 2.03 0.96 -3.40", "Si 2.65 -2.23 2.43"]}, "in_the_perfect_crystal": {"nearest_atoms": "6 Si at 2.40 Å", "host_atoms_that_moved_over_0.3_bonds": 0, "Lowdin_charge_e": 0.32, "moment_added_to_the_cell_muB": 0.0, "relaxation_volume_from_the_cell's_pressure_ang3": 14.0, "atoms": ["Pt 0.00 0.00 0.00", "Si 1.77 1.26 -1.03", "Si -0.59 -2.09 -1.03", "Si 0.59 2.09 1.03", "Si -1.77 -1.26 1.03", "Si -1.78 1.26 1.02", "Si 1.78 -1.26 -1.02", "Si -1.65 1.17 -2.85", "Si 1.65 -1.17 2.85", "Si 0.57 1.99 -2.91", "Si -1.68 -1.21 -2.91", "Si 1.68 1.20 2.91", "Si -0.57 -1.99 2.91", "Si -2.81 1.99 -0.96", "Si 2.81 -1.99 0.96"]}}, "notes_on_the_results": {"doubts": ["In r²SCAN the clean cell would itself take up charge at that Fermi level, so the neutral line isn't the true reference there."]}, "run_times": ["r²SCAN relaxation of the host alone in the dipole's cell, with a search for lower electronic states, in our DFT code (576 atoms): 521 s on 32 vCPUs (Intel Xeon).", "a search of a defect's sites and shapes, with the learned potential PET-MAD, 2 runs (576 atoms): 339 to 460 s each on 16 vCPUs (AMD EPYC, Intel Xeon).", "r²SCAN relaxation of the defect in the dipole's cell, with a search for lower electronic states, in our DFT code, 8 runs (577 atoms): 35 to 46 s each on one H100.", "relaxations with a learned potential, and not DFT, 8 runs (577 atoms): 2 to 20 s each on one shared H100.", "HSE06 single point of the defect in the dipole's cell, with a search for lower electronic states, in our DFT code (577 atoms): 52 s on one H100.", "HSE06 single point of the host alone in the dipole's cell, with a search for lower electronic states, in our DFT code (576 atoms): 46 s on one H200.", "r²SCAN relaxation of carriers that the clean core traps, in the dipole's cell, with a search for lower electronic states, in our DFT code, 2 runs (576 atoms): 480 to 506 s each on 32 vCPUs (AMD EPYC).", "dielectric-dependent r²SCAN hybrid single point of the defect in the dipole's cell, with a search for lower electronic states, in our DFT code (577 atoms): 67 s on one H100.", "dielectric-dependent r²SCAN hybrid single point of the host alone in the dipole's cell, with a search for lower electronic states, in our DFT code (576 atoms): 60 s on one H200.", "r²SCAN relaxation of the host alone in the perfect supercell, with a search for lower electronic states, in our DFT code (576 atoms): 321 s on 32 vCPUs (AMD EPYC).", "r²SCAN relaxation of the defect in the perfect supercell, with a search for lower electronic states, in our DFT code, 3 runs (577 atoms): 34 to 40 s each on one H100.", "HSE06 single point of the defect in the perfect supercell, with a search for lower electronic states, in our DFT code (577 atoms): 55 s on one H100.", "HSE06 single point of the host alone in the perfect supercell, with a search for lower electronic states, in our DFT code (576 atoms): 47 s on one H100.", "dielectric-dependent r²SCAN hybrid single point of the defect in the perfect supercell, with a search for lower electronic states, in our DFT code (577 atoms): 65 s on one H100.", "dielectric-dependent r²SCAN hybrid single point of the host alone in the perfect supercell, with a search for lower electronic states, in our DFT code (576 atoms): 56 s on one H200."]}